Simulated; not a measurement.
{"formula": "PdSn4", "space_group": "P4/nbm", "property": "Bader charges", "method": {"name": "r²SCAN, with Bader's analysis of the density", "program": "our DFT code", "known_error": "In our tests on over 100 crystals, our DFT code's and VASP's mean charges of an element differed by 0.01 e in the median, and by about 0.3 e at most, in perchlorates, where our DFT code's match a calculation with all the electrons."}, "notes": ["A Bader charge is not an oxidation state: in a salt it's usually smaller, and in an alloy it also counts how the atoms share the space.", "Our own script averages the atoms' charges, and gives any maximum of the density on a bond between two like atoms of a non-metal or metalloid to those atoms.", "Electrons between the atoms, as in an electride, count as an atom's unless the density has a maximum there.", "The values leave out spin–orbit coupling.", "The remaining notes are on the crystal's structure and ground state.", "r²SCAN puts grey tin, the reference for Sn, about 0.1 eV per atom too far below white tin, the metal (against the real difference in Mehl et al., arXiv:2010.07168). So a metal's formation energy can be about 0.1 eV too high for each Sn atom, as our fit to measured intermetallics also finds, with a wide scatter. That changes its energy above the hull only where elemental Sn is a competing phase."], "values": {"mean_charges_e": {"Pd": -0.79, "Sn": 0.2}, "mean_basin_volumes_Å3": {"Pd": 20.5, "Sn": 25.3}}, "structure": {"origin_choice": 2, "cell": {"a": 6.379, "c": 5.982}, "sites": [["Pd", "2a", 0.25, 0.25, 0], ["Sn", "8m", 0.0629, 0.9371, 0.2637]], "relaxed_in": "r²SCAN", "starting_structure": "a calculated one from the Alexandria database"}, "ground_state": {"method": "r²SCAN", "program": "our DFT code", "energy_above_hull_meV_per_atom": 73, "magnetic_order": "none"}, "notes_on_the_results": {"notes": ["The remaining notes are on the crystal's structure and ground state.", "Another structure of this formula, a measured one (COD 1536196) in space group Ccce, lies 17 meV per atom below the crystal."]}, "run_times": {"this_property": ["Our DFT code, r²SCAN single point with Bader charges (10 atoms, 360 k-points): 34 s on 4 vCPUs (Intel Xeon)."]}}